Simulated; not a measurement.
{"formula": "SrGaAlTe4", "space_group": "P4/nbm", "property": "surface energy and band edges", "of": {"face": "(2 1 0)", "termination": "Te, with Te at 1.29 Å, Te at 1.85 Å, SrGaAl at 1.93 Å and Te at 2.57 Å beneath it as cut"}, "method": {"name": "r²SCAN+rVV10 on a slab, with HSE06 for the band edges that are marked so", "program": "dft", "known_error": "In our tests on ten faces, ionisation energies were on average 0.4 eV off in HSE06 and 0.8 in r²SCAN, and up to 1.1 and 1.7 too low (MgO), and seven faces' affinities 0.3 and 0.4 eV off on average, and up to 0.9 and 1.2; the surface energy is untested."}, "notes": ["The band edges are the crystal's own, and leave out the face's states in the gap.", "The cut isn't flat, but goes round some atoms.", "The cut breaks 9.7 Sr–Te (3.49 Å) bonds per nm², for the two new faces together.", "The slab is bare and stoichiometric. A learned potential (PET-OMat) chose its cut and starting positions, from which r²SCAN+rVV10 relaxed it, with its middle held. A reconstruction may have been missed.", "The remaining notes are on the crystal's structure and ground state.", "Without spin–orbit coupling, a narrow gap in r²SCAN+rVV10 of a compound of Sb, Te, Hg or Tl can be too wide as well as too narrow.", "With spin–orbit coupling a gap in r²SCAN+rVV10 is usually too narrow, so it needn't be nearer the real one than the gap without."], "structure": {"origin_choice": 2, "cell": {"a": 8.263, "c": 6.711}, "sites": [["Sr", "2a", 0.25, 0.25, 0], ["Ga", "2c", 0.75, 0.25, 0], ["Al", "2d", 0.75, 0.25, 0.5], ["Te", "8m", 0.076, 0.924, 0.2503]], "relaxed_in": "r²SCAN+rVV10", "starting_structure": "a calculated one, made by putting other elements into a structure from the Materials Project or the Crystallography Open Database and relaxing it with the learned potential PET-OMat", "slab": {"atoms": 70, "thickness_A": 18.5, "surface_cell": {"a": 6.71, "b": 18.48, "gamma": 90.0}}}, "values": {"surface_energy_J_per_m2": 0.5, "ionisation_energy_eV": 5.61, "electron_affinity_eV": 4.42, "ionisation_energy_hse06_eV": 5.81, "electron_affinity_hse06_eV": 4.25, "gap_at_face_eV": 0.41, "filled_surface_states_above_valence_top_eV": 0.78, "tensile_surface_stress_averaged_over_directions_N_per_m": 0.2, "outer_atoms_move_out_from_slab_middle_A": {"Te": 0.1}}, "ground_state": {"method": "r²SCAN+rVV10", "program": "dft", "energy_above_hull_meV_per_atom": 1, "magnetic_order": "none"}, "notes_on_the_results": {"notes": ["The values leave out spin–orbit coupling, which takes the crystal's gap from 1.19 to 1.00 eV, and can move both band edges.", "Another cut of this face gives 0.44 J/m²."]}, "run_times": {"this_property": ["The learned potential PET-OMat, first guess at the structure, which DFT may not use (14 atoms): 12 s on 4 vCPUs (AMD EPYC).", "The learned potential PET-OMat, screening and relaxations of candidate slabs, 3 runs (at most 128 atoms): from 62 s (1 face) to 4.8 min (12 faces) on 16 vCPUs, summing to 7.0 min.", "r²SCAN+rVV10 relaxation in a fixed cell (28 atoms, 6 k-points, cell with vacuum, 4 steps): 36 s on 4 vCPUs (AMD EPYC 9R45).", "r²SCAN+rVV10 relaxation in a fixed cell, 6 runs (cell with vacuum): from 35 s (42 atoms, 6 k-points, 4 steps) to 5.4 min (70 atoms, 8 k-points, 7 steps) on 16 vCPUs (Intel Xeon), summing to 12 min.", "r²SCAN+rVV10 relaxation in a fixed cell (56 atoms, 4 k-points, cell with vacuum, 6 steps): 6 s on one H100 GPU.", "r²SCAN+rVV10 single point, 6 runs: from 8 s (14 atoms, 3×3×3 k-mesh) to 2.1 min (28 atoms, 9 k-points, cell with vacuum) on 4 vCPUs, summing to 4.4 min.", "r²SCAN+rVV10 single point, 10 runs (cell with vacuum): from 23 s (56 atoms, 2 k-points) to 2.0 min (70 atoms, 6 k-points) on 16 vCPUs (Intel Xeon), summing to 9.7 min.", "r²SCAN+rVV10 single point with band energies, 4 runs (cell with vacuum): from 96 s (42 atoms, 9 k-points, bands at 20 k-points) to 4.8 min (70 atoms, 10 k-points, bands at 11 k-points) on 16 vCPUs (Intel Xeon), summing to 13 min.", "r²SCAN+rVV10 single point with band energies, 2 runs (14 atoms, bands at 1 k-point): 12 s (3×3×3 k-mesh) and 15 s (36 k-points) on 4 vCPUs (Intel Xeon).", "HSE06 single point with band energies (14 atoms, 36 k-points, bands at 1 k-point): 30 s on 16 vCPUs (Intel Xeon).", "HSE06 single point, 4 runs (cell with vacuum): from 63 s (28 atoms, 4 k-points) to 4.0 min (42 atoms, 3 k-points) on 16 vCPUs (Intel Xeon), summing to 9.9 min.", "Together these used 14 vCPU-hours and 6 s of an H100.", "These runs were for 4 cuts of its faces together."]}}